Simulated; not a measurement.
{"material": "amorphous Y₀.₆P₀.₄O₁.₉ on GaN", "family": "amorphous insulators on GaN and silicon carbide", "design": {"channel": "GaN", "host": "Y", "guest": "P", "share": 0.4, "nitrogen": 0}, "what": "one cell of amorphous Y₀.₆P₀.₄O₁.₉", "formula": "Y22O68P14", "method": "Quenched from the melt with the learned potential PET-MAD, which also gave the vibrations, and relaxed with its cell in r²SCAN (our DFT code). The gap with vibrations is from one snapshot, so its difference from the gap at rest is noisy. A gap is at Γ. It passes over one filled level for every 20 anions, and up to as many empty ones that are spread over fewer than ten atoms. The optical permittivity is from r²SCAN in VASP.", "check_against_measurements": {"summary": "Barriers for holes were compared with 18 photoemission values from three groups, mostly of simple oxides on GaN. A change of insulator within one group's values was 0.63 eV off, against 1.03 eV for predicting no change, but among the metal oxides alone it was hardly better than predicting no change. Barriers for electrons failed the same check (1.6 eV off, no better than no change), and oxynitrides, the interface's own dipole and the other properties are unchecked.", "properties": {"barrier for holes": {"bar": "missed, with an error in a change of 0.63 eV, where 0.5 was allowed and predicting no change gives 1.03", "least_change_taken_as_resolved": "0.65 eV"}}, "failed": {"barrier for electrons": "an error in a change of 1.63 eV, against a bar of 0.50 and 1.60 for predicting no change"}}, "known_limit": "Against 12 measured cases on GaN and SiC, ten of this method's conduction edges were within about 0.8 eV, as often high as low. MgO's was about 3 eV too low, and that of an oxide of Al and Ti 1.5 eV too high. So a change in the barrier for electrons between insulators was no better than predicting none.", "caveats": ["By our own rule, a cell is partly crystallised if its cations' strongest Bragg peak is over half a perfect crystal's. Glassy ones have 0.15 to 0.4 of it, and some lie between.", "The hybrid's gaps of these glasses can miss those of real films by about 2 eV either way. Silica's is 9.9 eV against a measured 8.9 (Afanas'ev and Stesmans, 2000), and MgO's barriers on GaN are 2.3 eV for holes and 0.1 for electrons, against a measured 1.2 and 2.8 (Supardan and colleagues, 2019)."], "quench_ps": 14.1, "partly_crystallised": false, "density_g_cm3": 3.795, "optical_permittivity_zz": 2.91, "gap_ev": {"r2scan": 5.064, "hse06": 6.105, "dielectric_dependent_pbe0": 7.724, "dielectric_dependent_pbe0_with_vibrations": 7.389}, "cations": {"P": {"anions_around": 4.0, "median_bond_angstrom": 1.542}, "Y": {"anions_around": 6.727, "median_bond_angstrom": 2.353}}, "largest_force_left_ev_angstrom": 0.05, "structure_from_learned_potential": {"lattice_angstrom": [[11.529, 0.0, 0.0], [0.0, 11.529, 0.0], [0.0, 0.0, 11.529]], "sites_fractional": [["P", 0.5025, 0.3128, 0.5737], ["P", 0.1565, 0.454, 0.9054], ["O", 0.4721, 0.0843, 0.3285], ["O", 0.8705, 0.7716, 0.1634], ["O", 0.0234, 0.426, 0.8945], ["O", 0.0234, 0.419, 0.661], ["O", 0.59, 0.0492, 0.985], ["Y", 0.7764, 0.7048, 0.9827], ["O", 0.1759, 0.3079, 0.5017], ["Y", 0.5162, 0.1419, 0.1523], ["P", 0.6829, 0.4117, 0.0381], ["O", 0.4687, 0.9661, 0.5106], ["Y", 0.1414, 0.9704, 0.5105], ["Y", 0.6729, 0.4728, 0.7625], ["P", 0.0766, 0.0729, 0.7912], ["P", 0.0528, 0.0177, 0.269], ["O", 0.6679, 0.5424, 0.07], ["O", 0.2567, 0.5054, 0.4302], ["O", 0.6252, 0.3817, 0.9232], ["O", 0.9968, 0.2456, 0.0655], ["O", 0.7761, 0.1612, 0.9742], ["P", 0.9735, 0.6871, 0.1617], ["Y", 0.2033, 0.209, 0.082], ["O", 0.84, 0.5251, 0.6256], ["Y", 0.8484, 0.5627, 0.4167], ["O", 0.6936, 0.5673, 0.3448], ["O", 0.5448, 0.8141, 0.6603], ["Y", 0.5804, 0.0189, 0.6571], ["O", 0.8011, 0.5639, 0.8618], ["O", 0.4377, 0.6245, 0.3909], ["O", 0.356, 0.2309, 0.1868], ["O", 0.4585, 0.9265, 0.1384], ["O", 0.8989, 0.3573, 0.2735], ["O", 0.3428, 0.1391, 0.9639], ["Y", 0.0118, 0.424, 0.1377], ["O", 0.3416, 0.9017, 0.362], ["Y", 0.8645, 0.9133, 0.7787], ["Y", 0.3179, 0.1876, 0.783], ["O", 0.7623, 0.9129, 0.6092], ["O", 0.6473, 0.8152, 0.1002], ["O", 0.262, 0.8709, 0.0158], ["O", 0.3683, 0.4811, 0.2517], ["Y", 0.2235, 0.4482, 0.612], ["Y", 0.0274, 0.2831, 0.3973], ["O", 0.2358, 0.8072, 0.5531], ["O", 0.6944, 0.0941, 0.2081], ["O", 0.468, 0.7118, 0.1715], ["Y", 0.2504, 0.8405, 0.1996], ["O", 0.7031, 0.7869, 0.8112], ["O", 0.1604, 0.0702, 0.6866], ["O", 0.9413, 0.7579, 0.8636], ["O", 0.5562, 0.1933, 0.5962], ["O", 0.6265, 0.3408, 0.1397], ["Y", 0.9238, 0.2594, 0.8909], ["O", 0.4674, 0.3298, 0.4474], ["P", 0.5763, 0.7544, 0.7776], ["Y", 0.8255, 0.2173, 0.1635], ["O", 0.9711, 0.9018, 0.5843], ["O", 0.8815, 0.3554, 0.5061], ["O", 0.9501, 0.1059, 0.7609], ["Y", 0.4308, 0.7732, 0.5073], ["O", 0.5879, 0.8474, 0.3005], ["O", 0.1534, 0.0449, 0.1854], ["P", 0.3234, 0.5739, 0.3382], ["O", 0.7932, 0.9462, 0.9711], ["O", 0.9824, 0.6121, 0.2719], ["O", 0.2275, 0.3954, 0.809], ["O", 0.1376, 0.3236, 0.2505], ["O", 0.4967, 0.8001, 0.8719], ["P", 0.5385, 0.8237, 0.1785], ["Y", 0.7646, 0.9236, 0.2347], ["Y", 0.5566, 0.543, 0.2356], ["O", 0.8385, 0.9343, 0.4077], ["O", 0.9351, 0.0341, 0.2099], ["O", 0.2942, 0.09, 0.4545], ["O", 0.4282, 0.0414, 0.7633], ["O", 0.2504, 0.6689, 0.2859], ["O", 0.8138, 0.3786, 0.0359], ["O", 0.0521, 0.0963, 0.3802], ["O", 0.8322, 0.3353, 0.7261], ["O", 0.1542, 0.5871, 0.8919], ["O", 0.0646, 0.9551, 0.8502], ["Y", 0.3064, 0.3071, 0.3493], ["P", 0.7138, 0.0484, 0.9374], ["P", 0.3965, 0.0171, 0.4093], ["Y", 0.4119, 0.9558, 0.9371], ["O", 0.2282, 0.7836, 0.7659], ["O", 0.1222, 0.1715, 0.8704], ["O", 0.085, 0.7517, 0.1254], ["O", 0.3888, 0.3224, 0.6517], ["O", 0.119, 0.6354, 0.6448], ["O", 0.5655, 0.6243, 0.7629], ["P", 0.8956, 0.4009, 0.6291], ["P", 0.854, 0.8689, 0.5205], ["O", 0.0865, 0.8992, 0.3226], ["O", 0.8511, 0.7378, 0.5014], ["P", 0.226, 0.7153, 0.6541], ["O", 0.5871, 0.4071, 0.6095], ["Y", 0.9637, 0.5881, 0.7837], ["Y", 0.1283, 0.7841, 0.9275], ["O", 0.3332, 0.6385, 0.6311], ["O", 0.9451, 0.6014, 0.0618], ["O", 0.7097, 0.0451, 0.8029], ["O", 0.1919, 0.4099, 0.0251]]}, "structure_after_r2scan": {"lattice_angstrom": [[11.29, 0.148, 0.156], [0.148, 11.748, 0.329], [0.156, 0.329, 11.486]], "sites_fractional": [["P", 0.5089, 0.3217, 0.5676], ["P", 0.1616, 0.4557, 0.9138], ["O", 0.4656, 0.0582, 0.2817], ["O", 0.8715, 0.7646, 0.1709], ["O", 0.0266, 0.4273, 0.9056], ["O", 0.0239, 0.4212, 0.6792], ["O", 0.5876, 0.0487, 0.9881], ["Y", 0.7728, 0.7011, 0.9887], ["O", 0.1637, 0.3159, 0.506], ["Y", 0.5179, 0.1707, 0.1317], ["P", 0.689, 0.4115, 0.0448], ["O", 0.4745, 0.9767, 0.4893], ["Y", 0.1509, 0.9609, 0.4985], ["Y", 0.6683, 0.4833, 0.7668], ["P", 0.0769, 0.07, 0.7672], ["P", 0.0447, 0.0141, 0.2674], ["O", 0.682, 0.5321, 0.089], ["O", 0.2449, 0.5145, 0.4329], ["O", 0.6197, 0.394, 0.9355], ["O", 0.0082, 0.2387, 0.0589], ["O", 0.7761, 0.1601, 0.9617], ["P", 0.9759, 0.679, 0.1638], ["Y", 0.2108, 0.2159, 0.1024], ["O", 0.8425, 0.5383, 0.6379], ["Y", 0.8591, 0.5893, 0.4331], ["O", 0.7052, 0.568, 0.3629], ["O", 0.5403, 0.8214, 0.6537], ["Y", 0.5721, 0.0236, 0.6488], ["O", 0.7951, 0.5663, 0.8695], ["O", 0.4434, 0.6106, 0.4082], ["O", 0.3636, 0.2528, 0.198], ["O", 0.4347, 0.8641, 0.1386], ["O", 0.8909, 0.3267, 0.2687], ["O", 0.3585, 0.1519, 0.9814], ["Y", 0.0009, 0.4139, 0.1365], ["O", 0.3209, 0.9136, 0.3684], ["Y", 0.862, 0.9165, 0.7761], ["Y", 0.3273, 0.2019, 0.7973], ["O", 0.757, 0.932, 0.6083], ["O", 0.6476, 0.8109, 0.1075], ["O", 0.2454, 0.8903, 0.008], ["O", 0.3671, 0.4888, 0.2605], ["Y", 0.2179, 0.4507, 0.6144], ["Y", 0.0165, 0.2735, 0.4051], ["O", 0.2449, 0.7966, 0.5487], ["O", 0.6889, 0.088, 0.196], ["O", 0.5059, 0.6621, 0.1812], ["Y", 0.2386, 0.8481, 0.1957], ["O", 0.701, 0.7908, 0.8079], ["O", 0.1522, 0.0629, 0.6558], ["O", 0.9392, 0.7583, 0.8679], ["O", 0.5601, 0.2001, 0.5851], ["O", 0.6347, 0.3329, 0.1479], ["Y", 0.9366, 0.2576, 0.8844], ["O", 0.4863, 0.3521, 0.4373], ["P", 0.5725, 0.7625, 0.7747], ["Y", 0.8291, 0.2011, 0.1569], ["O", 0.9684, 0.9076, 0.5727], ["O", 0.8928, 0.3864, 0.5093], ["O", 0.9476, 0.113, 0.7504], ["Y", 0.4453, 0.7778, 0.4866], ["O", 0.5693, 0.8197, 0.3101], ["O", 0.1534, 0.0443, 0.1882], ["P", 0.3284, 0.5795, 0.3466], ["O", 0.7934, 0.9474, 0.9688], ["O", 0.9893, 0.6016, 0.2755], ["O", 0.2352, 0.3965, 0.8186], ["O", 0.1324, 0.319, 0.2573], ["O", 0.4903, 0.8086, 0.8687], ["P", 0.5365, 0.7852, 0.1859], ["Y", 0.753, 0.9197, 0.2284], ["Y", 0.5715, 0.502, 0.2725], ["O", 0.8242, 0.9419, 0.4005], ["O", 0.9303, 0.0269, 0.2003], ["O", 0.3022, 0.1103, 0.4308], ["O", 0.4241, 0.0501, 0.7698], ["O", 0.2703, 0.6873, 0.2953], ["O", 0.8196, 0.3689, 0.03], ["O", 0.0401, 0.089, 0.3752], ["O", 0.8261, 0.3424, 0.7276], ["O", 0.1573, 0.5859, 0.8955], ["O", 0.0619, 0.9526, 0.8304], ["Y", 0.301, 0.3206, 0.3595], ["P", 0.7124, 0.0502, 0.9325], ["P", 0.3945, 0.0229, 0.3882], ["Y", 0.4132, 0.9571, 0.9468], ["O", 0.2325, 0.774, 0.7616], ["O", 0.1328, 0.1601, 0.8425], ["O", 0.0896, 0.7404, 0.1225], ["O", 0.3856, 0.3243, 0.6374], ["O", 0.115, 0.6376, 0.6478], ["O", 0.5618, 0.6349, 0.7664], ["P", 0.8974, 0.4144, 0.6368], ["P", 0.8464, 0.8826, 0.5182], ["O", 0.075, 0.8939, 0.3206], ["O", 0.8371, 0.7537, 0.5122], ["P", 0.2309, 0.7058, 0.6538], ["O", 0.5884, 0.4073, 0.6182], ["Y", 0.9655, 0.5916, 0.7945], ["Y", 0.1305, 0.7869, 0.922], ["O", 0.3339, 0.6214, 0.6364], ["O", 0.9437, 0.5982, 0.0673], ["O", 0.7019, 0.0466, 0.799], ["O", 0.1959, 0.4099, 0.0352]]}, "run_times": ["r²SCAN and HSE06 on the channel's crystal in our DFT code (4 atoms): 11 s on 16 vCPUs (Intel Xeon).", "melt, quench and vibrations of the glass with PET-MAD, 6 runs (104 atoms): 1,890 to 2,633 s each on 4 vCPUs (AMD EPYC).", "r²SCAN relaxation of the glass in our DFT code, 6 runs (104 atoms): 141 to 347 s each on 16 vCPUs (AMD EPYC, Intel Xeon).", "levels of the glass in our DFT code, once with HSE06 and twice with dielectric-dependent PBE0, 6 runs (104 atoms): 183 to 404 s each on 16 vCPUs (AMD EPYC, Intel Xeon).", "melt and quench of the insulator on the channel with PET-MAD, 10 runs (287 atoms): 1,027 to 2,068 s each on 16 vCPUs (AMD EPYC).", "r²SCAN relaxation of the stack in our DFT code, 10 runs (377 atoms): 398 to 692 s each on 16 vCPUs (AMD EPYC, Intel Xeon)."]}